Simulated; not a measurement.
{"formula": "Cs3Bi2Cl9", "space_group": "P-3m1", "property": "effective masses", "method": {"name": "r²SCAN+rVV10 without spin–orbit coupling or phonons, as the bare bands' conductivity masses, averaged over each edge's carriers at 300 K", "program": "The DFT code and BoltzTraP2 26.3.1", "known_error": "Without spin–orbit coupling, masses in compounds of Tl, Pb, Bi, Po or At can be far off, and in our tests on two lead chalcogenides were about four times the measured ones or more."}, "notes": ["A carrier's mass is the harmonic mean over directions.", "The distance to the next band is the least at one k-point, among the states within 0.1 eV of the edge.", "Spin–orbit coupling on its heavy atoms can change the masses markedly.", "The remaining notes are on the crystal's structure and ground state.", "Without spin–orbit coupling, the gap in r²SCAN+rVV10 of a compound of Pb, Bi or Po can be far wider than the real one, as it is in PbTe and Bi₂Te₃.", "With spin–orbit coupling a gap in r²SCAN+rVV10 is usually too narrow, so it needn't be nearer the real one than the gap without."], "caution": "Some of these results are doubtful; see the notes after them.", "structure": {"cell": {"a": 7.546, "c": 9.373}, "sites": [["Cs", "1a", 0, 0, 0], ["Cs", "2d", "1/3", "2/3", 0.339], ["Bi", "2d", "1/3", "2/3", 0.8084], ["Cl", "3e", 0.5, 0, 0], ["Cl", "6i", 0.1663, 0.8337, 0.661]], "relaxed_in": "r²SCAN+rVV10", "starting_structure": "a calculated one from the Materials Project"}, "values": {"electron_mass_mₑ": 0.65, "electron_masses_by_direction_mₑ": {"in the ab plane": 0.54, "along c": 1.1}, "electron_density_of_states_mass_mₑ": 0.75, "effective_density_of_conduction_states_at_300_K_per_cm3": 1.6e+19, "conduction_bottom_at": "Γ", "distance_to_the_next_conduction_band_eV": 0.09, "hole_mass_mₑ": 1.4, "hole_masses_by_direction_mₑ": {"in the ab plane": 2.9, "along c": 0.66}, "hole_density_of_states_mass_mₑ": 2.7, "effective_density_of_valence_states_at_300_K_per_cm3": 1.1e+20, "valence_top_at": "Γ", "distance_to_the_next_valence_band_eV": 0.98}, "ground_state": {"method": "r²SCAN+rVV10", "program": "dft", "energy_above_hull_meV_per_atom": 0, "magnetic_order": "none"}, "notes_on_the_results": {"notes": ["With spin–orbit coupling the conduction bottom is at A, so the electrons' masses may differ from these.", "The remaining notes are on the crystal's structure and ground state.", "The crystal's relaxation began in space group P321 with 14 atoms in the primitive cell, and ended within 0.03 Å of the higher symmetry of space group P-3m1."]}, "run_times": {"this_property": ["r²SCAN+rVV10 single point with band energies, 5 runs (14 atoms, 18 k-points): from 13 s (bands at 24 k-points) to 48 s (bands at 320 k-points) on 16 vCPUs (AMD EPYC), summing to 2.7 min.", "r²SCAN+rVV10 single point with band energies (14 atoms, 18 k-points, bands at 1 k-point): 9 s on 4 vCPUs (AMD EPYC).", "BoltzTraP2, band interpolation and Boltzmann transport (14 atoms, 5 bands, 378 irreducible k-points): 4 s on 4 vCPUs (AMD EPYC).", "Together these used 44 vCPU-minutes."]}}